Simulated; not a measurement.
{"material": "amorphous Ge₅S₇₁Se₂₄", "nominal_atomic_percent": {"Ge": 5.0, "S": 71.0, "Se": 24.0}, "how_its_cells_were_made": "A learned potential (a NEP) cooled 6 melts of about 100 atoms (starting temperature 1200 K) at 0.7 K/ps, under 0.3 GPa, and another, PET-MAD, annealed them. VASP, in r²SCAN+rVV10 without spin, then relaxed each glass's atoms and volume at 0 K. The melts were cooled under a load, which was chosen to bring six trial glasses near their measured densities. So fast a quench leaves more disorder than a real glass has, and the composition may really crystallise or unmix.", "cell": "Number 2 of 6. One cell's values scatter about the glass's.", "atoms_in_the_cell": {"Ge": 5, "S": 71, "Se": 24}, "structure": {"method": "A learned potential's quench, last relaxed in r²SCAN+rVV10 by our DFT code.", "cubic_cell_side_angstrom": 14.283, "positions_angstrom": {"Ge": [[11.31, 6.15, 0.05], [1.82, 11.98, 6.15], [13.29, 1.77, 8.93], [12.88, 11.68, 1.22], [0.43, 3.69, 6.28]], "S": [[12.46, 11.03, 3.32], [11.39, 13.15, 10.87], [0.21, 2.04, 3.4], [11.0, 5.77, 7.65], [10.88, 7.46, 4.73], [6.27, 12.76, 8.87], [7.51, 11.06, 12.0], [4.2, 2.26, 12.44], [13.13, 12.94, 9.96], [6.98, 13.23, 5.07], [3.39, 14.02, 3.28], [11.58, 13.51, 0.83], [4.69, 10.12, 6.31], [6.32, 13.37, 0.96], [3.64, 11.51, 7.4], [13.68, 8.56, 0.05], [9.72, 14.22, 6.66], [12.34, 10.1, 13.99], [12.04, 8.82, 5.74], [8.7, 8.21, 0.77], [3.78, 12.0, 3.27], [2.5, 6.73, 1.08], [8.72, 3.78, 5.97], [10.19, 10.91, 7.54], [4.15, 1.02, 8.67], [7.03, 0.83, 1.75], [7.73, 11.89, 1.1], [5.12, 8.8, 10.47], [3.47, 0.97, 13.89], [8.48, 0.37, 5.1], [11.42, 2.63, 8.12], [4.06, 8.65, 3.33], [13.31, 1.59, 11.19], [3.63, 13.34, 13.23], [13.06, 13.95, 8.11], [5.92, 7.99, 8.77], [11.2, 9.13, 7.61], [9.24, 8.48, 4.02], [0.32, 13.63, 13.62], [6.76, 4.54, 3.46], [0.67, 12.48, 1.03], [14.04, 8.48, 10.6], [10.62, 13.65, 2.67], [5.07, 14.02, 10.0], [13.29, 2.41, 5.03], [8.86, 0.6, 8.43], [9.24, 6.24, 0.92], [11.41, 7.32, 12.4], [5.53, 2.26, 7.8], [0.81, 9.27, 7.48], [14.24, 11.09, 7.06], [9.79, 9.24, 2.17], [8.19, 13.25, 9.46], [9.83, 6.58, 11.3], [8.75, 4.4, 4.02], [6.0, 8.05, 3.62], [3.56, 0.25, 5.25], [11.39, 4.45, 9.14], [2.29, 5.3, 4.04], [13.52, 3.22, 0.16], [0.78, 3.0, 8.4], [12.86, 7.2, 1.35], [8.16, 7.67, 11.66], [14.09, 6.49, 10.07], [3.54, 8.45, 1.33], [1.96, 4.88, 12.43], [1.68, 14.22, 6.11], [11.4, 1.02, 11.5], [7.63, 3.48, 12.18], [5.66, 6.02, 14.2], [13.88, 5.78, 5.96]], "Se": [[5.25, 5.59, 12.07], [1.42, 6.88, 5.29], [0.17, 3.84, 2.05], [1.84, 11.1, 3.96], [1.72, 12.88, 12.11], [7.88, 1.24, 12.55], [7.97, 3.85, 10.06], [7.97, 11.3, 4.72], [2.69, 3.76, 5.57], [8.1, 10.46, 6.93], [8.81, 5.58, 7.25], [5.92, 6.12, 4.74], [8.73, 1.4, 0.4], [1.51, 9.35, 9.58], [12.23, 13.13, 4.06], [11.37, 3.75, 0.1], [4.1, 5.11, 1.1], [2.57, 3.04, 11.21], [4.35, 8.12, 7.21], [14.16, 5.28, 11.93], [8.9, 12.02, 13.5], [3.76, 7.24, 11.3], [8.64, 9.71, 10.77], [5.85, 4.08, 9.01]]}}, "density": {"method": "The volume that VASP's r²SCAN+rVV10 gave after the learned potential's quench.", "known_error": "It was about 4% under the measured density in 32 chalcogenide glasses and films.", "g_per_cm3": 2.58}, "thermal_conductivity": {"method": "Calculated by the harmonic theory of Allen and Feldman, in r²SCAN+rVV10 without spin, by our plane-wave PAW DFT code. That relaxed the cell's atoms again at its volume, to 0.003 eV/Å, and found its force constants by perturbation theory, at 300 eV and Γ. They were interpolated to 4×4×4 wavevectors, with the long-ranged forces of the Born charges. A mode's diffusivity sums its couplings to the others by the heat flux, and we gave that sum's delta function a Gaussian's standard deviation of 0.57 meV, which is four spacings of the lower half of the modes. The modes have Bose–Einstein statistics, and the structure is frozen at every temperature. Anharmonicity, the long free paths of sound waves, any electrons' heat and a film's interfaces are left out.", "known_error": "It usually reads low, and it failed its check on changes. For about 35 chalcogenide glasses and films at room temperature, it gave a median of about 0.75 of the measured value, and 0.6 to 1.15 for eight in ten. Most bulk selenides read about 0.7, as did Ge₂Sb₂Te₅, the best-measured film, while one laboratory's films and two Te-rich glasses mostly read high. It followed the changes among bulk Ge–Ga–Se glasses, but among like tellurides it did worse than assuming none. Other temperatures are unchecked, and many such glasses soften or crystallise below 600 K.", "at_300_k_w_per_m_k": 0.117, "along_x_y_and_z_at_300_k_w_per_m_k": [0.116, 0.115, 0.12], "by_temperature_w_per_m_k": {"100 K": 0.107, "150 K": 0.112, "200 K": 0.115, "250 K": 0.116, "300 K": 0.117, "400 K": 0.118, "500 K": 0.118, "600 K": 0.118}}, "dielectric_response": {"method": "Perturbation theory in r²SCAN+rVV10 by our DFT code, on one shifted k-point, with the ions' part from the harmonic modes at Γ. One soft mode can dominate that part in a cell.", "known_error": "These weren't checked against measurements, and defect levels in a quenched cell's gap can inflate them. In 99 chalcogenide cells the electronic constant was a median 6% above that of a method in VASP, and the static one 9%.", "electronic_dielectric_constant": 4.68, "static_dielectric_constant": 5.12, "mean_born_charges_e": {"Ge": 2.29, "S": -0.21, "Se": 0.14}}, "run_times": ["r²SCAN+rVV10 relaxation, perturbation theory with a field and Allen–Feldman sums in our DFT code (100 atoms): 876 s on 16 vCPUs (AMD EPYC)."]}